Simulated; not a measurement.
{"formula": "SrZrPd2Sb2", "space_group": "P-3m1", "property": "Mössbauer parameters", "of": {"nucleus": "121Sb"}, "method": {"name": "r²SCAN", "program": "dft", "known_error": "In our tests its isomer shifts missed 16 measured ones by 0.5 mm/s on average, and its quadrupole couplings missed 83 measured ones of various elements, three of them Sb's, by 10% in the median."}, "notes": ["The parameters are for atoms at rest. Velocities are for the γ ray of 37.13 keV. The coupling is eQVzz, for the ground level's tabulated quadrupole moment Q of −543 mb (Stone, IAEA, INDC(NDS)-0833, 2021).", "The isomer shift is against InSb, from the density at the nucleus by a straight line that is fitted to the measured shifts of 16 sites. In our tests that line put InSb itself at +0.47 mm/s, and not at zero. How well it ranks similar crystals hasn't been tested.", "Spin–orbit coupling is left out, which can move the gradients at and beside Sb. In our tests it moved some heavy elements' by next to nothing, and Bi's in Bi₂Se₃ by over half."], "values": {"sites": {"Sb": {"isomer_shift_mm_per_s": 1.71, "quadrupole_coupling_mm_per_s": 1.77, "Vzz_1e21_V_per_m2": -4.03, "asymmetry": 0, "Vzz_axis": "along c (towards a neighbouring Pd)"}}}, "structure": {"cell": {"a": 4.553, "c": 7.91}, "sites": [["Sr", "1a", 0, 0, 0], ["Zr", "1b", 0, 0, 0.5], ["Pd", "2d", "1/3", "2/3", 0.3523], ["Sb", "2d", "1/3", "2/3", 0.7318]], "relaxed_in": "r²SCAN", "starting_structure": "a calculated one from the Alexandria database"}, "ground_state": {"method": "r²SCAN", "program": "dft", "energy_above_hull_meV_per_atom": 8, "magnetic_order": "none"}, "notes_on_the_results": {"notes": ["By Löwdin's projections, Sb's valence shell holds 1.50 s and 3.80 p electrons, of which the p orbital along the axis of Vzz holds 1.31 electrons, and the two across it 1.25 each on average. These counts move charge from anions to cations, so they compare only between sites with like neighbours, and to about 0.03 electron. In our tests an imbalance of under 0.2 electron followed the gradient poorly. In a few test crystals an s electron was worth about −19 mm/s of shift, and a p electron +1."]}, "run_times": {"this_property": ["r²SCAN single point with electric field gradients (6 atoms, 3,564 k-points): 15 s on 16 vCPUs (AMD EPYC).", "r²SCAN single point with electric field gradients (6 atoms, 1,536 k-points): 21 s on 4 vCPUs (AMD EPYC).", "r²SCAN single point (6 atoms, 847 k-points): 22 s on 4 vCPUs (AMD EPYC).", "Together these used 6.9 vCPU-minutes."]}}